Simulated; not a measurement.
{"series": "the step X• + H₂O → X–OH + H (X is the site's own atom), at the dangling bonds in a stack of Al₂O₃ on In₀.₅Ga₀.₅As(110)", "what_changes": "the site", "about": "These values are gathered from the members' own records, and the series may have further members that aren't given here. A pair of members is compared in the methods that have both. The methods disagree on it if two put it in opposite orders, each by more than any stated margin, and it's otherwise too close to tell if one is within that margin. Signs are counted likewise. A percentage is null where the mean size is within the margin. Agreement between methods doesn't show that they're right.", "quantities": [{"quantity": "the barrier from the start, in eV", "methods_and_checks": ["Plane-wave PAW DFT, with waves that fade out about a cutoff of 510 eV and end at 561, the one k-point (¼, ¼, ¼) and 0.01 eV of Gaussian smearing. A learned potential proposed each route, and r²SCAN and HSE06 each relaxed its ends and its elastic band, unless a member's note says otherwise. The other hybrids are single points on HSE06's path, and the other functionals on r²SCAN's. Each member has its own lowest route, so the partner atoms can differ, as well as what the series changes. A route has a start and an end. Each is this route's own local minimum, with the reactants or the products side by side, and their lowest form can lie well under it. A site alone was relaxed once from the clean stack's structure, with no search for lower forms. Against 10 measured activation energies of H₂'s reaction with dangling bonds and of the H's loss, with zero-point terms, HSE06 was 0.35 eV off on average (16% of their size). That missed our marks, but beat predicting no change between like cases. The others' mean misses were: HISS 0.36 eV (17%), r²SCAN 0.39 eV (18%). At the Si and Ge of a channel, its barriers counted from H₂ in the gas were on average 0.33 eV too low (21%), and its energies to free an H atom 0.48 eV too high (18%). Some of the measured barriers count from H₂ dissolved in the oxide, which could move that first error by 0.1 eV (6%) either way. Those are all in Si, SiGe, SiC or SiO₂, and no other material's, passivant's or step's energy was checked. On Al₂O₃ on In₀.₅Ga₀.₅As(110): Its faces' As was allowed to bond to the film's metal but not to O, which sets a large dipole. Six As and two Ga atoms there are threefold. In HSE06 the film's bands, and probably its defects' levels with them, lie 1.5 eV lower against the channel than on a cation-terminated (001) face, and the barrier for electrons is 1.2 eV in place of 2.8. Measured barriers are nearer the latter."], "members": [{"member": "a dangling bond on As, backed by two Ga and one In, at H112, 1.0 Å into the In₀.₅Ga₀.₅As from interface 1, the upper (110) face of In₀.₅Ga₀.₅As under Al₂O₃", "note": "In HSE06 and r²SCAN the H that is given off ends bonded to Al163, and not as a free atom. In HSE06 and r²SCAN the program warned that an end may lie above its minimum, which would make the barrier from it too low. In HSE06 the path from the end has to climb at least 0.96 eV out of a well past the top, which is more than its barrier. So no rate is given that way. In HSE06 the path passes a well of at least 0.96 eV, so it is more than one step, and only one of its tops was climbed. In HSE06 the path dips at least 0.90 eV under its start on that side of the top, so the barrier from that dip is higher. In r²SCAN the path from the end has to climb at least 1.04 eV out of a well past the top, which is more than its barrier. So no rate is given that way. In r²SCAN the path passes a well of at least 1.04 eV, so it is more than one step, and only one of its tops was climbed. In r²SCAN the path dips at least 0.83 eV under its start on that side of the top, so the barrier from that dip is higher.", "HSE06": 1.57, "HISS": 1.78, "LC-ωPBE": 1.84, "r²SCAN": 1.34, "r²SCAN+rVV10": 1.34, "RPBE": 1.06}, {"member": "a dangling bond on Ga, backed by three As, at H110, 1.2 Å into the In₀.₅Ga₀.₅As from interface 1, the upper (110) face of In₀.₅Ga₀.₅As under Al₂O₃", "note": "In r²SCAN the H that is given off ends bonded to As105, and not as a free atom. The hybrids' values are single points on r²SCAN's path. In HSE06, HISS, r²SCAN, r²SCAN+rVV10 and RPBE throughout the step a carrier stays in the stack's own bands, or on atoms further from the site, so the reacting atoms have another charge than the cell's, and the energies have no correction.", "HSE06": 0.33, "HISS": 0.34, "r²SCAN": 0.28, "r²SCAN+rVV10": 0.29, "RPBE": 0.29}], "agreement": {"margin": 0.05, "all methods": {"on_each_member's_sign": {"agree": 2, "disagree": 0}, "on_each_pair's_order": {"agree": 1, "disagree": 0}}, "HISS against HSE06": {"on_each_member's_sign": {"agree": 2, "disagree": 0}, "on_each_pair's_order": {"agree": 1, "disagree": 0}, "mean_difference": 0.11, "mean_absolute_difference_as_percent_of_the_mean_size": 11.6, "mean_absolute_difference_in_changes_between_members_as_percent_of_their_mean_size": 16.1}, "r²SCAN against HSE06": {"on_each_member's_sign": {"agree": 2, "disagree": 0}, "on_each_pair's_order": {"agree": 1, "disagree": 0}, "mean_difference": -0.14, "mean_absolute_difference_as_percent_of_the_mean_size": 14.7, "mean_absolute_difference_in_changes_between_members_as_percent_of_their_mean_size": 14.5}, "r²SCAN+rVV10 against HSE06": {"on_each_member's_sign": {"agree": 2, "disagree": 0}, "on_each_pair's_order": {"agree": 1, "disagree": 0}, "mean_difference": -0.135, "mean_absolute_difference_as_percent_of_the_mean_size": 14.2, "mean_absolute_difference_in_changes_between_members_as_percent_of_their_mean_size": 15.3}, "RPBE against HSE06": {"on_each_member's_sign": {"agree": 2, "disagree": 0}, "on_each_pair's_order": {"agree": 1, "disagree": 0}, "mean_difference": -0.275, "mean_absolute_difference_as_percent_of_the_mean_size": 28.9, "mean_absolute_difference_in_changes_between_members_as_percent_of_their_mean_size": 37.9}}}, {"quantity": "the reverse barrier, in eV", "methods_and_checks": ["Plane-wave PAW DFT, with waves that fade out about a cutoff of 510 eV and end at 561, the one k-point (¼, ¼, ¼) and 0.01 eV of Gaussian smearing. A learned potential proposed each route, and r²SCAN and HSE06 each relaxed its ends and its elastic band, unless a member's note says otherwise. The other hybrids are single points on HSE06's path, and the other functionals on r²SCAN's. Each member has its own lowest route, so the partner atoms can differ, as well as what the series changes. A route has a start and an end. Each is this route's own local minimum, with the reactants or the products side by side, and their lowest form can lie well under it. A site alone was relaxed once from the clean stack's structure, with no search for lower forms. Against 10 measured activation energies of H₂'s reaction with dangling bonds and of the H's loss, with zero-point terms, HSE06 was 0.35 eV off on average (16% of their size). That missed our marks, but beat predicting no change between like cases. The others' mean misses were: HISS 0.36 eV (17%), r²SCAN 0.39 eV (18%). At the Si and Ge of a channel, its barriers counted from H₂ in the gas were on average 0.33 eV too low (21%), and its energies to free an H atom 0.48 eV too high (18%). Some of the measured barriers count from H₂ dissolved in the oxide, which could move that first error by 0.1 eV (6%) either way. Those are all in Si, SiGe, SiC or SiO₂, and no other material's, passivant's or step's energy was checked. On Al₂O₃ on In₀.₅Ga₀.₅As(110): Its faces' As was allowed to bond to the film's metal but not to O, which sets a large dipole. Six As and two Ga atoms there are threefold. In HSE06 the film's bands, and probably its defects' levels with them, lie 1.5 eV lower against the channel than on a cation-terminated (001) face, and the barrier for electrons is 1.2 eV in place of 2.8. Measured barriers are nearer the latter."], "members": [{"member": "a dangling bond on As, backed by two Ga and one In, at H112, 1.0 Å into the In₀.₅Ga₀.₅As from interface 1, the upper (110) face of In₀.₅Ga₀.₅As under Al₂O₃", "note": "In HSE06 and r²SCAN the H that is given off ends bonded to Al163, and not as a free atom. In HSE06 and r²SCAN the program warned that an end may lie above its minimum, which would make the barrier from it too low. In HSE06 the path from the end has to climb at least 0.96 eV out of a well past the top, which is more than its barrier. So no rate is given that way. In HSE06 the path passes a well of at least 0.96 eV, so it is more than one step, and only one of its tops was climbed. In HSE06 the path dips at least 0.90 eV under its start on that side of the top, so the barrier from that dip is higher. In r²SCAN the path from the end has to climb at least 1.04 eV out of a well past the top, which is more than its barrier. So no rate is given that way. In r²SCAN the path passes a well of at least 1.04 eV, so it is more than one step, and only one of its tops was climbed. In r²SCAN the path dips at least 0.83 eV under its start on that side of the top, so the barrier from that dip is higher.", "HSE06": 0.38, "HISS": 0.52, "LC-ωPBE": 0.66, "r²SCAN": 0.22, "r²SCAN+rVV10": 0.21, "RPBE": 0.12}, {"member": "a dangling bond on Ga, backed by three As, at H110, 1.2 Å into the In₀.₅Ga₀.₅As from interface 1, the upper (110) face of In₀.₅Ga₀.₅As under Al₂O₃", "note": "In r²SCAN the H that is given off ends bonded to As105, and not as a free atom. The hybrids' values are single points on r²SCAN's path. In HSE06, HISS, r²SCAN, r²SCAN+rVV10 and RPBE throughout the step a carrier stays in the stack's own bands, or on atoms further from the site, so the reacting atoms have another charge than the cell's, and the energies have no correction.", "HSE06": 1.1, "HISS": 1.27, "r²SCAN": 1.07, "r²SCAN+rVV10": 1.06, "RPBE": 0.91}], "agreement": {"margin": 0.05, "all methods": {"on_each_member's_sign": {"agree": 2, "disagree": 0}, "on_each_pair's_order": {"agree": 1, "disagree": 0}}, "HISS against HSE06": {"on_each_member's_sign": {"agree": 2, "disagree": 0}, "on_each_pair's_order": {"agree": 1, "disagree": 0}, "mean_difference": 0.155, "mean_absolute_difference_as_percent_of_the_mean_size": 20.9, "mean_absolute_difference_in_changes_between_members_as_percent_of_their_mean_size": 4.2}, "r²SCAN against HSE06": {"on_each_member's_sign": {"agree": 2, "disagree": 0}, "on_each_pair's_order": {"agree": 1, "disagree": 0}, "mean_difference": -0.095, "mean_absolute_difference_as_percent_of_the_mean_size": 12.8, "mean_absolute_difference_in_changes_between_members_as_percent_of_their_mean_size": 18.1}, "r²SCAN+rVV10 against HSE06": {"on_each_member's_sign": {"agree": 2, "disagree": 0}, "on_each_pair's_order": {"agree": 1, "disagree": 0}, "mean_difference": -0.105, "mean_absolute_difference_as_percent_of_the_mean_size": 14.2, "mean_absolute_difference_in_changes_between_members_as_percent_of_their_mean_size": 18.1}, "RPBE against HSE06": {"on_each_member's_sign": {"agree": 2, "disagree": 0}, "on_each_pair's_order": {"agree": 1, "disagree": 0}, "mean_difference": -0.225, "mean_absolute_difference_as_percent_of_the_mean_size": 30.4, "mean_absolute_difference_in_changes_between_members_as_percent_of_their_mean_size": 9.7}}}, {"quantity": "the reaction energy, in eV", "methods_and_checks": ["Plane-wave PAW DFT, with waves that fade out about a cutoff of 510 eV and end at 561, the one k-point (¼, ¼, ¼) and 0.01 eV of Gaussian smearing. A learned potential proposed each route, and r²SCAN and HSE06 each relaxed its ends and its elastic band, unless a member's note says otherwise. The other hybrids are single points on HSE06's path, and the other functionals on r²SCAN's. Each member has its own lowest route, so the partner atoms can differ, as well as what the series changes. A route has a start and an end. Each is this route's own local minimum, with the reactants or the products side by side, and their lowest form can lie well under it. A site alone was relaxed once from the clean stack's structure, with no search for lower forms. Against 10 measured activation energies of H₂'s reaction with dangling bonds and of the H's loss, with zero-point terms, HSE06 was 0.35 eV off on average (16% of their size). That missed our marks, but beat predicting no change between like cases. The others' mean misses were: HISS 0.36 eV (17%), r²SCAN 0.39 eV (18%). At the Si and Ge of a channel, its barriers counted from H₂ in the gas were on average 0.33 eV too low (21%), and its energies to free an H atom 0.48 eV too high (18%). Some of the measured barriers count from H₂ dissolved in the oxide, which could move that first error by 0.1 eV (6%) either way. Those are all in Si, SiGe, SiC or SiO₂, and no other material's, passivant's or step's energy was checked. On Al₂O₃ on In₀.₅Ga₀.₅As(110): Its faces' As was allowed to bond to the film's metal but not to O, which sets a large dipole. Six As and two Ga atoms there are threefold. In HSE06 the film's bands, and probably its defects' levels with them, lie 1.5 eV lower against the channel than on a cation-terminated (001) face, and the barrier for electrons is 1.2 eV in place of 2.8. Measured barriers are nearer the latter."], "members": [{"member": "a dangling bond on As, backed by two Ga and one In, at H112, 1.0 Å into the In₀.₅Ga₀.₅As from interface 1, the upper (110) face of In₀.₅Ga₀.₅As under Al₂O₃", "note": "In HSE06 and r²SCAN the H that is given off ends bonded to Al163, and not as a free atom. In HSE06 and r²SCAN the program warned that an end may lie above its minimum, which would make the barrier from it too low. In HSE06 the path from the end has to climb at least 0.96 eV out of a well past the top, which is more than its barrier. So no rate is given that way. In HSE06 the path passes a well of at least 0.96 eV, so it is more than one step, and only one of its tops was climbed. In HSE06 the path dips at least 0.90 eV under its start on that side of the top, so the barrier from that dip is higher. In r²SCAN the path from the end has to climb at least 1.04 eV out of a well past the top, which is more than its barrier. So no rate is given that way. In r²SCAN the path passes a well of at least 1.04 eV, so it is more than one step, and only one of its tops was climbed. In r²SCAN the path dips at least 0.83 eV under its start on that side of the top, so the barrier from that dip is higher.", "HSE06": 1.19, "HISS": 1.26, "LC-ωPBE": 1.18, "r²SCAN": 1.12, "r²SCAN+rVV10": 1.13, "RPBE": 0.94}, {"member": "a dangling bond on Ga, backed by three As, at H110, 1.2 Å into the In₀.₅Ga₀.₅As from interface 1, the upper (110) face of In₀.₅Ga₀.₅As under Al₂O₃", "note": "In r²SCAN the H that is given off ends bonded to As105, and not as a free atom. The hybrids' values are single points on r²SCAN's path. In HSE06, HISS, r²SCAN, r²SCAN+rVV10 and RPBE throughout the step a carrier stays in the stack's own bands, or on atoms further from the site, so the reacting atoms have another charge than the cell's, and the energies have no correction.", "HSE06": -0.77, "HISS": -0.93, "r²SCAN": -0.79, "r²SCAN+rVV10": -0.77, "RPBE": -0.62}], "agreement": {"margin": 0.05, "all methods": {"on_each_member's_sign": {"agree": 2, "disagree": 0}, "on_each_pair's_order": {"agree": 1, "disagree": 0}}, "HISS against HSE06": {"on_each_member's_sign": {"agree": 2, "disagree": 0}, "on_each_pair's_order": {"agree": 1, "disagree": 0}, "mean_difference": -0.045, "mean_absolute_difference_as_percent_of_the_mean_size": 11.7, "mean_absolute_difference_in_changes_between_members_as_percent_of_their_mean_size": 11.7}, "r²SCAN against HSE06": {"on_each_member's_sign": {"agree": 2, "disagree": 0}, "on_each_pair's_order": {"agree": 1, "disagree": 0}, "mean_difference": -0.045, "mean_absolute_difference_as_percent_of_the_mean_size": 4.6, "mean_absolute_difference_in_changes_between_members_as_percent_of_their_mean_size": 2.6}, "r²SCAN+rVV10 against HSE06": {"on_each_member's_sign": {"agree": 2, "disagree": 0}, "on_each_pair's_order": {"agree": 1, "disagree": 0}, "mean_difference": -0.03, "mean_absolute_difference_as_percent_of_the_mean_size": 3.1, "mean_absolute_difference_in_changes_between_members_as_percent_of_their_mean_size": 3.1}, "RPBE against HSE06": {"on_each_member's_sign": {"agree": 2, "disagree": 0}, "on_each_pair's_order": {"agree": 1, "disagree": 0}, "mean_difference": -0.05, "mean_absolute_difference_as_percent_of_the_mean_size": 20.4, "mean_absolute_difference_in_changes_between_members_as_percent_of_their_mean_size": 20.4}}}]}